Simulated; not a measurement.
{"formula": "C17H18N2O2", "space_group": "P-1", "property": "effective masses", "method": {"name": "r²SCAN+rVV10 without spin–orbit coupling or phonons, as the bare bands' conductivity masses, averaged over each edge's carriers at 300 K", "program": "The DFT code and BoltzTraP2 26.3.1"}, "notes": ["A carrier's mass is the harmonic mean over directions.", "The distance to the next band is the least at one k-point, among the states within 0.1 eV of the edge.", "A density-of-states mass gives the effective density of states at 300 K, and can lie under the conductivity mass where a band isn't parabolic.", "Values are capped at 50 mₑ. A heavier mass is only rough, and the interpolation's noise can make it far too light.", "Coordinates of k are in the reciprocal axes of the conventional cell.", "The remaining notes are on the crystal's structure and ground state.", "In a crystal of molecules, the gap in r²SCAN+rVV10 was typically 35 to 45% narrower than by G₀W₀ in our tests."], "caution": "Some of these results are doubtful; see the notes after them.", "structure": {"cell": {"a": 6.277, "b": 9.825, "c": 12.205, "alpha": 111.12, "beta": 95.42, "gamma": 97.92}, "sites": [["C", "2i", -0.0182, 0.0054, 0.3323], ["C", "2i", 0.0584, 0.8737, 0.2778], ["C", "2i", 0.0833, 0.1372, 0.3254], ["C", "2i", 0.127, 0.2089, 0.0084], ["C", "2i", 0.2368, 0.3616, 0.019], ["C", "2i", 0.2358, 0.8755, 0.2189], ["C", "2i", 0.3021, 0.1214, 0.6074], ["C", "2i", 0.2608, 0.1376, 0.2664], ["C", "2i", 0.2708, 0.5147, 0.2366], ["C", "2i", 0.3144, 0.5373, 0.7189], ["C", "2i", 0.2667, 0.6549, 0.4539], ["C", "2i", 0.3413, 0.0071, 0.2126], ["C", "2i", 0.3682, 0.4346, 0.142], ["C", "2i", 0.4149, 0.459, 0.6249], ["C", "2i", 0.3765, 0.5692, 0.354], ["C", "2i", 0.4209, 0.5901, 0.8354], ["C", "2i", 0.4729, 0.9891, 0.8489], ["H", "2i", -0.0218, 0.77, 0.2799], ["H", "2i", 0.0183, 0.2374, 0.3654], ["H", "2i", 0.1071, 0.4217, 0.0092], ["H", "2i", 0.1531, 0.5602, 0.7016], ["H", "2i", 0.1514, -0.0117, 0.9504], ["H", "2i", 0.107, 0.5334, 0.218], ["H", "2i", 0.1956, 0.1722, 0.5641], ["H", "2i", 0.1318, 0.5823, 0.4677], ["H", "2i", 0.1979, 0.7418, 0.4353], ["H", "2i", 0.331, 0.418, 0.5341], ["H", "2i", 0.2937, 0.7733, 0.1756], ["H", "2i", 0.3675, 0.1984, 0.6983], ["H", "2i", 0.3387, 0.3538, 0.9504], ["H", "2i", 0.3377, 0.2402, 0.2608], ["H", "2i", 0.3432, 0.6541, 0.9078], ["H", "2i", 0.4353, 0.0937, 0.5575], ["H", "2i", 0.3979, 0.8818, 0.8492], ["H", "2i", 0.379, 0.7073, 0.5375], ["O", "2i", 0.0381, 0.8073, 0.9463], ["O", "2i", 0.1886, 0.9854, 0.6071], ["N", "2i", 0.2221, 0.0923, 0.9545], ["N", "2i", 0.399, 0.108, 0.9007]], "relaxed_in": "r²SCAN+rVV10", "starting_structure": "a measured one from the Crystallography Open Database"}, "values": {"electron_mass_mₑ": 1.9, "electron_masses_by_direction_mₑ": {"at 9° from a": 0.8, "at 15° from c": 4.2, "normal to the ac plane": 11}, "electron_density_of_states_mass_mₑ": 2.4, "effective_density_of_conduction_states_at_300_K_per_cm3": 9.1e+19, "conduction_bottom_at": "zone-boundary point k = (0, 0, 0.5)", "distance_to_the_next_conduction_band_eV": 0.1, "hole_mass_mₑ": 14, "hole_masses_by_direction_mₑ": {"along a": 4.8, "at 13° from [01−1]": "over 50", "at 12° from [011]": "over 50"}, "hole_density_of_states_mass_mₑ": 9.5, "effective_density_of_valence_states_at_300_K_per_cm3": 7.4e+20, "valence_top_at": "zone-boundary point k = (0, 0, 0.5)", "distance_to_the_next_valence_band_eV": 0.04}, "ground_state": {"method": "r²SCAN+rVV10", "program": "dft", "energy_above_hull_meV_per_atom": 191, "magnetic_order": "none"}, "notes_on_the_results": {"notes": ["Holes, whose edge lies at the zone-boundary point k = (0, 0, 0.5): 4.80 mₑ along a, 490 at 13° from [01−1] and 840 at 12° from [011], with a harmonic mean of 14.2. Their density-of-states mass, with all bands and valleys, is 9.52 mₑ. At the edge's own wavevector, the next band lies 0.14 eV lower. Among the states within 0.1 eV of the edge, that vertical distance falls to about 0.04 eV.", "The remaining notes are on the crystal's structure and ground state.", "The crystal's relaxation moved far from the starting structure.", "Its volume ends 7% smaller than in the measured structure from which it began. The calculation leaves out thermal and zero-point expansion."], "on_the_method": {"known_error": "We have no test on crystals of molecules or on bands as narrow as its holes', whose masses depend strongly on the functional, and whose real carriers often hop as small polarons."}}, "run_times": {"this_property": ["r²SCAN+rVV10 single point with band energies, 5 runs (78 atoms, 16 k-points): from 33 s (bands at 50 k-points) to 96 s (bands at 320 k-points) on 16 vCPUs (Intel Xeon), summing to 5.9 min.", "BoltzTraP2, band interpolation and Boltzmann transport (78 atoms, 4 bands, 420 irreducible k-points): 4 s on 4 vCPUs (Intel Xeon).", "Together these used 95 vCPU-minutes."]}}